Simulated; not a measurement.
{"formula": "SrS", "space_group": "Fm-3m", "property": "a U for most anions' p and metals' d shells, and the gap", "method": {"name": "ACBN0, starting from the crystal as relaxed in r²SCAN+rVV10", "program": "Octopus 16.4; Quantum ESPRESSO 7.5", "run_in": "PBEsol+U by ACBN0", "as_run": ["Octopus calculated a U, less its J, for each shell below, from its own orbitals and occupations by ACBN0, self-consistently in PBEsol, without spin or spin–orbit coupling and with no atom moved."], "by_quantity": ["band gap: PBEsol with ACBN0's U's"], "in_general": "ACBN0 gives most anions' p shells and most metals' filled or filling d shells a U, from their Hartree–Fock energy, self-consistently in PBEsol without spin–orbit coupling. Its orbitals aren't orthogonalised, which can change gaps by 1 eV. A magnet starts from its ground state's order, and its orbitals' states aren't searched. On 67 crystals, four magnetic, our tests missed measured gaps by 0.5 eV on average, and by up to 2.4. Octopus calculates the U's and the bands, and Quantum ESPRESSO checks the gap with the same U's. Our own scripts read the gaps from them."}, "notes": ["Octopus calculated a U, less its J, for each shell below, from its own orbitals and occupations by ACBN0, self-consistently in PBEsol, without spin or spin–orbit coupling and with no atom moved.", "Hubbard U: S 3p 5.28 eV. No other shell gets one. A state counts towards a U by its share on that shell, so the U is smaller, often by half, where the shell's band mixes with another.", "The band edges were sought on the k-mesh, and at the ground state's own edges and nearest valleys."], "values": {"band_gap_by_ACBN0_in_eV": 4.03, "mean_U_of_the_most_electronegative_anion's_p_shell_by_ACBN0_in_eV": 5.3}, "structure": {"cell": {"a": 6.017}, "sites": [["Sr", "4a", 0, 0, 0], ["S", "4b", 0.5, 0.5, 0.5]], "relaxed_in": "r²SCAN+rVV10", "starting_structure": "a measured one from the Crystallography Open Database"}, "notes_on_the_results": {"notes": ["Band gap: those U's give 4.03 eV (Quantum ESPRESSO, which checks it, gives 4.04 eV). It is indirect, and the least direct one is 4.71 eV. In plain PBEsol, on the same structure, the gap is 2.35 eV."]}, "run_times": {"this_calculation": ["Octopus, PBEsol ACBN0 self-consistent DFT+U ground state with a second run without U (2 atoms, 4×4×4 k-mesh, 26×26×26 real-space grid): 73 s on 16 vCPUs (Intel Xeon)."]}}